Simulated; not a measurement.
{"formula": "CuBSe2", "space_group": "Pna2_1", "property": "point defect", "of": {"defect": "Mg on Cu's site"}, "method": {"name": "HSE06 supercell at one k-point, with the atoms held where r²SCAN left them after a search in PBEsol, and corrected for its size", "program": "VASP 6.6.1, with our DFT code for the band gap and the permittivities, and pydefect 0.10.1 for the correction"}, "notes": ["Charges from +1 to −1 were calculated, in a supercell of 64 atoms whose images lie 11.3 Å apart. There, at one mean-value k-point, away from Γ, VASP relaxed eleven defect structures with PBEsol, and then, with r²SCAN, the best at each charge that the defect held. A relaxation stops, often at its first step in the second functional, once it is predicted to gain under 4 meV more in the first or 8 meV in the second, and that gain is counted. One that runs out of steps may have up to 50 meV left. The size correction (after Kumagai and Oba) uses a static permittivity of 9.3 to 9.8 by axis.", "This Mg has its usual valence at a charge of +1, so at −1 the last electrons may be trapped on the host's atoms beside it, or lie in its own 3s shell. Only the nearest neighbours are listed, so longer bonds may be left out.", "The remaining notes are on the crystal's structure and ground state.", "r²SCAN puts Cu's and Ag's filled d levels too high, so such a compound's gap is typically 0.6 to 1.1 eV too narrow, and can close."], "caution": "Some of these results are doubtful; see the notes after them.", "structure": {"cell": {"a": 6.137, "b": 7.381, "c": 5.986}, "sites": [["Cu", "4a", 0.0876, 0.1257, 0], ["B", "4a", 0.0647, 0.6266, 0.0084], ["Se", "4a", 0.0577, 0.6044, 0.6558], ["Se", "4a", 0.1072, 0.144, 0.607]], "relaxed_in": "r²SCAN", "starting_structure": "a calculated one from the Alexandria database"}, "values": {"host_band_gap_eV": 2.6, "stable_charges": [1, -1], "transition_levels": [{"charges": "+1/-1", "above_valence_band_eV": 2.12, "below_conduction_band_eV": 0.49}]}, "ground_state": {"method": "r²SCAN", "program": "our DFT code", "energy_above_hull_meV_per_atom": 44, "magnetic_order": "none"}, "notes_on_the_results": {"notes": ["VASP then ran HSE06 on three of the defect's structures and on the perfect cell, with the atoms held. Those are the states that were stable in r²SCAN or might become so, and the hybrid hasn't tested any other charge. The valence-band top is the perfect cell's highest level, moved by r²SCAN's step from its k-point to the true top, and the gap of 2.6 eV is HSE06's by our DFT code.", "As the Fermi level rises through the gap, the defect's charge goes from +1 to −1. (+1/−1) lies 2.12 eV above the valence-band top and 0.49 eV below the conduction-band bottom. It takes more than one electron at once (negative U), and there the charge 0 lies 0.25 eV higher.", "Counting from the valence-band top, the study from r²SCAN's energies, in the same gap, has (+1/−1) at 2.01 eV.", "At a charge of +1, it has 4 Se at 2.51 Å, where Cu had 4 Se at 2.36 to 2.41 Å. At a charge of −1, it has 4 Se at 2.44 to 2.56 Å, where Cu had 4 Se at 2.36 to 2.41 Å, and one B atom has moved 1.2 Å away from the defect's site.", "At a charge of −1 the extra electrons spread widely from each of the search's usual starting structures that settled in PBEsol, whose conduction band lies too low. So four distorted starting structures were relaxed again at a k-point where that band lies 0.38 eV higher. The lowest structure that kept those electrons localised was relaxed in r²SCAN at the usual k-point, and kept them there too.", "HSE06 often makes so wide a gap too narrow, by a few tenths of an eV or, in the widest, by over 2 eV, so levels may lie further from one edge or both than is given, and one just inside the true gap may be missed.", "Another form of this crystal is 2 meV per atom lower, so this one may be unstable to a distortion that this supercell can't hold."], "on_the_method": {"known_error": "Twenty donors' levels were 0.13 eV from measured ones on average, but the eight deeper than 0.1 eV were 0.3 off and the worst 1.2."}}, "run_times": {"this_property": ["Our DFT code, r²SCAN single point (16 atoms, 36 k-points): 13 s on 4 vCPUs (AMD EPYC).", "Our DFT code, HSE06 single point with band energies (16 atoms, 32 k-points, bands at 4 k-points): 2.3 min on 16 vCPUs (AMD EPYC).", "Our DFT code, r²SCAN single point with band energies (16 atoms, 64 k-points, bands at 4 k-points): 21 s on 4 vCPUs (AMD EPYC).", "Our DFT code, r²SCAN DFPT Γ-point phonons, permittivity and Born charges with their ground state (16 atoms, 72 k-points, further k-points of its own for the field's response): 2.1 min on 16 vCPUs (AMD EPYC).", "pydefect, finite-size charge corrections, 16 runs: 2 s each on 4 vCPUs (AMD EPYC), summing to 32 s.", "Its runs, timed or not, include those on the perfect crystal, and the semilocal search for the defect's structures."]}}